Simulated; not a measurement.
{"material": "amorphous SiO₂/largely crystalline HfO₂ with an oxide layer of 75% Sn and 25% Ge", "family": "dipole layers between amorphous silica and largely crystalline hafnia", "design": {"dopant": "Sn", "codopant": "Ge", "share": 25}, "added_cations_1e14_per_cm2": {"Ge": 1.81, "Sn": 5.44}, "method": "Learned potentials made this structure. NEP89 quenched the two films, and PET-MAD relaxed them, and then, with every mass set to 25 u, melted the middle of the stack at 5000 K, held it at 3200 K for 4.5 ps, cooled it to 1400 K in 9 ps and then to 100 K, and relaxed it. r²SCAN at 500 eV (PAW, Γ point, dipole correction) then relaxed it for up to 12 steps, towards 0.12 eV/Å. Atoms tagged 0 stayed where the potentials put them, and those tagged 2 moved as one body. The undoped stacks' and crystalline oxides' values were calculated beforehand in the DFT code, with the same PAW files. A threshold shift is the vacuum step of a blank, which is the same stack with a layer of HfO₂, less this stack's.", "check_against_measurements": "This method missed its check: for six elements, differences between mean shifts were 0.32 V off, where 0.25 was allowed and predicting no change gives 0.44. That supports a large change's direction, and not its size. The other quantities are unchecked. No measured shift was compared for Ge. No measured shift was compared for Sn.", "limits": "There is no silicon channel, gate metal or fixed charge, and the layer was put at the interface by hand. The potentials have no explicit long-range electrostatics. PET-MAD's energies favour large dipoles more than r²SCAN's do, so it probably exaggerates differences between layers. The slab's free faces can set its gap. The melt's height is fixed by an assumed volume for each oxide, which the added thickness mostly repeats.", "note": "This is one small glass. Its step scatters from glass to glass by 0.6 to 1.2 V, depending on the layer, so only the mean of many is a prediction. A state's shares are as the DFT code divides it among the atoms, and another division would give other shares.", "zero_of_the_shifts": "The blank only adds HfO₂ to HfO₂, which should shift nothing, yet its vacuum step lies 0.26 ± 0.05 V from that of the stack with no layer, for an unknown cause. So the zero of these shifts is unsure by about that much, and those from the blank were mostly more negative than the measured ones.", "threshold_shift_of_all_cells_V": {"mean": 0.03, "standard_error": 0.074, "cells": 123, "mean_from_the_stack_with_no_layer": 0.295}, "r2SCAN": {"vacuum_step_hafnia_less_silica_eV": -1.507, "slab_gap_eV": 3.221, "highest_filled_state_shares": {"O": 0.96, "Si": 0.0, "Hf": 0.03, "Sn": 0.01, "Ge": 0.0}, "lowest_empty_state_shares": {"O": 0.59, "Si": 0.02, "Hf": 0.06, "Sn": 0.29, "Ge": 0.05}, "threshold_shift_V": 0.277, "largest_force_left_eV_per_angstrom": 0.083, "dopants": {"Ge": {"effective_coordination_number": 4.24, "oxygen_bond_angstrom": 1.78, "share_of_its_oxygens_on_Si": 0.0, "share_of_its_oxygens_on_Hf": 0.38}, "Sn": {"effective_coordination_number": 4.88, "oxygen_bond_angstrom": 2.012, "share_of_its_oxygens_on_Si": 0.15, "share_of_its_oxygens_on_Hf": 0.7}}, "Si_O_Si_bridges": 47, "oxygens_on_one_Si": 3, "O_O_bonds": 0}, "structure_from_the_learned_potentials": {"cell_angstrom": [10.5, 10.5, 29.0], "elements": "O Si O O Si Si O O O O O Si O Si O Si O O Si O O O O Si Si O Si O Si O Si O O O Si Si O O Si O O O Si O Si O Si Si Si O O O Si Si O O O Si O O O O O O O Si O O O O O O O O O Hf Hf O O O O O O O O Hf O O O O O O O Hf O O O O O O Hf Hf O O O O Hf O Hf Hf O O O Hf Hf O O O O Hf O O O Hf O Hf O O O Hf Hf Hf O Hf O Hf O Hf Hf Hf Hf O O Hf O Sn Sn O O O Ge O O O O O O O O O O O O Sn Ge Sn Sn Sn", "tags": "100000110010011000101101101111001010101110010001001100001110001000001010212211122222122112221212211112211111122111121221112122222222221111221111111111111111111111111111", "positions_angstrom": [[8.4, 9.446, 9.488], [5.124, 1.172, 6.09], [5.323, 3.706, 8.428], [8.865, 1.651, 5.793], [7.66, 2.62, 6.312], [10.136, 1.412, 6.763], [7.636, 1.389, 12.266], [3.488, 0.388, 10.47], [8.237, 4.099, 6.06], [4.528, 6.225, 8.434], [2.929, 7.705, 11.848], [8.641, 9.618, 7.92], [7.549, 8.554, 5.068], [3.332, 0.932, 12.08], [2.972, 2.503, 11.79], [0.167, 6.698, 8.454], [8.772, 8.165, 7.218], [3.753, 8.69, 8.895], [2.849, 9.975, 9.291], [9.89, 0.076, 7.642], [9.774, 4.146, 10.037], [6.982, 9.93, 15.8], [0.75, 8.021, 7.658], [9.689, 7.269, 11.438], [1.724, 8.766, 11.563], [2.434, 0.303, 7.954], [7.29, 8.716, 10.42], [5.336, 8.029, 17.642], [2.282, 3.491, 10.727], [3.304, 4.333, 9.823], [5.025, 7.752, 8.479], [9.002, 6.321, 5.25], [6.12, 1.775, 10.158], [10.246, 2.674, 7.792], [9.235, 1.642, 11.952], [6.013, 2.256, 8.625], [10.146, 0.586, 12.733], [3.163, 4.462, 7.031], [10.278, 2.717, 9.421], [1.327, 4.483, 11.601], [6.431, 9.812, 11.203], [3.552, 1.296, 5.71], [1.809, 5.321, 6.728], [2.186, 10.084, 12.477], [9.44, 5.14, 6.278], [1.423, 5.681, 8.282], [2.34, 0.419, 6.344], [10.198, 4.422, 11.605], [8.935, 7.883, 5.61], [7.305, 10.165, 7.196], [1.577, 9.257, 10.041], [9.612, 3.169, 12.456], [4.047, 4.688, 8.423], [1.264, 8.144, 6.109], [5.156, 1.198, 7.728], [0.493, 4.634, 6.008], [6.252, 7.843, 9.544], [6.264, 0.887, 11.525], [9.474, 1.604, 10.314], [9.471, 5.82, 7.756], [0.996, 1.225, 5.938], [10.416, 8.448, 5.205], [9.631, 5.822, 12.152], [2.024, 6.709, 5.862], [6.22, 2.295, 5.6], [6.49, 9.203, 6.147], [7.465, 2.416, 7.916], [5.609, 8.139, 7.003], [10.239, 7.076, 9.931], [2.268, 9.375, 5.822], [1.356, 2.566, 9.77], [5.518, 10.246, 5.413], [4.449, 5.126, 23.882], [0.164, 5.156, 20.183], [6.933, 10.374, 22.114], [8.408, 3.375, 23.501], [5.187, 6.932, 19.456], [5.508, 8.7, 20.29], [0.102, 8.605, 20.391], [1.684, 3.371, 22.115], [4.451, 8.623, 23.878], [6.93, 3.376, 22.118], [9.656, 3.383, 21.914], [4.452, 1.624, 23.879], [4.044, 8.335, 15.129], [5.818, 5.126, 22.408], [4.409, 10.377, 21.921], [9.877, 9.477, 15.019], [5.453, 3.244, 18.133], [1.684, 6.871, 22.117], [2.009, 1.619, 23.929], [9.703, 1.627, 23.867], [0.302, 2.531, 18.064], [0.57, 5.122, 22.4], [5.784, 1.797, 20.304], [7.263, 8.626, 23.93], [2.008, 5.119, 23.93], [8.519, 1.652, 19.682], [8.535, 7.676, 16.654], [0.531, 1.497, 20.26], [0.035, 8.661, 16.857], [0.573, 8.621, 22.398], [4.405, 6.877, 21.923], [9.031, 10.13, 17.544], [0.297, 8.247, 12.135], [3.324, 1.614, 19.781], [4.802, 0.075, 19.701], [2.735, 4.444, 19.405], [3.377, 8.468, 16.975], [0.574, 1.621, 22.397], [7.264, 1.624, 23.928], [3.562, 5.396, 16.199], [7.338, 6.648, 18.874], [9.852, 3.219, 19.734], [1.613, 5.924, 18.799], [2.009, 8.623, 23.929], [3.456, 10.071, 18.25], [6.932, 6.874, 22.119], [1.686, 10.372, 22.112], [7.075, 2.19, 18.312], [10.361, 1.55, 15.253], [8.456, 4.045, 18.471], [9.702, 5.127, 23.874], [9.116, 7.232, 19.947], [9.704, 8.623, 23.87], [8.409, 6.873, 23.502], [4.404, 3.38, 21.924], [9.656, 6.876, 21.913], [7.262, 5.124, 23.932], [3.154, 3.37, 23.508], [8.41, 10.373, 23.499], [5.821, 1.624, 22.407], [9.659, 10.375, 21.913], [3.156, 10.371, 23.505], [8.18, 8.961, 19.58], [7.161, 8.957, 17.534], [10.25, 7.018, 18.368], [9.689, 10.351, 19.684], [3.156, 6.871, 23.508], [5.822, 8.625, 22.407], [1.92, 1.142, 18.447], [3.272, 7.142, 18.867], [5.481, 5.104, 20.279], [10.264, 3.315, 16.283], [4.875, 5.85, 13.721], [0.952, 0.106, 14.233], [4.374, 3.414, 19.808], [1.721, 9.592, 15.887], [1.707, 6.464, 14.253], [6.307, 0.258, 18.327], [1.844, 5.577, 15.746], [2.682, 1.93, 16.856], [6.324, 5.55, 16.314], [8.184, 2.207, 16.565], [2.706, 1.235, 13.905], [4.927, 3.344, 14.923], [8.182, 7.844, 11.453], [1.484, 3.859, 15.01], [9.179, 4.851, 15.802], [1.705, 7.227, 16.858], [4.935, 0.94, 12.476], [0.773, 9.962, 18.356], [1.014, 4.872, 17.174], [3.119, 2.683, 15.153], [5.068, 5.063, 15.286], [8.085, 5.733, 17.167], [8.626, 0.461, 15.681], [3.456, 7.206, 13.666]]}, "structure_after_r2SCAN": {"cell_angstrom": [10.5, 10.5, 29.0], "elements": "O Si O O Si Si O O O O O Si O Si O Si O O Si O O O O Si Si O Si O Si O Si O O O Si Si O O Si O O O Si O Si O Si Si Si O O O Si Si O O O Si O O O O O O O Si O O O O O O O O O Hf Hf O O O O O O O O Hf O O O O O O O Hf O O O O O O Hf Hf O O O O Hf O Hf Hf O O O Hf Hf O O O O Hf O O O Hf O Hf O O O Hf Hf Hf O Hf O Hf O Hf Hf Hf Hf O O Hf O Sn Sn O O O Ge O O O O O O O O O O O O Sn Ge Sn Sn Sn", "tags": "100000110010011000101101101111001010101110010001001100001110001000001010212211122222122112221212211112211111122111121221112122222222221111221111111111111111111111111111", "positions_angstrom": [[8.396, 9.456, 9.488], [5.124, 1.172, 6.09], [5.323, 3.706, 8.428], [8.865, 1.651, 5.793], [7.66, 2.62, 6.312], [10.136, 1.412, 6.763], [7.637, 1.399, 12.289], [3.514, 0.391, 10.455], [8.237, 4.099, 6.06], [4.528, 6.225, 8.434], [2.925, 7.805, 11.65], [8.641, 9.618, 7.92], [7.549, 8.554, 5.068], [3.354, 0.972, 12.048], [3.069, 2.551, 11.708], [0.167, 6.698, 8.454], [8.772, 8.165, 7.218], [3.753, 8.69, 8.895], [2.861, 9.988, 9.278], [9.89, 0.076, 7.642], [9.816, 4.224, 10.004], [6.919, 10.183, 15.513], [0.75, 8.021, 7.658], [9.688, 7.314, 11.427], [1.688, 8.847, 11.484], [2.434, 0.303, 7.954], [7.287, 8.726, 10.415], [5.265, 8.328, 17.384], [2.274, 3.506, 10.704], [3.27, 4.365, 9.797], [5.025, 7.752, 8.479], [9.002, 6.321, 5.25], [6.131, 1.785, 10.161], [10.246, 2.674, 7.792], [9.194, 1.724, 11.861], [6.013, 2.256, 8.625], [10.228, 0.693, 12.495], [3.163, 4.462, 7.031], [10.258, 2.771, 9.402], [1.334, 4.478, 11.613], [6.44, 9.829, 11.202], [3.552, 1.296, 5.71], [1.809, 5.321, 6.728], [2.198, 10.12, 12.44], [9.44, 5.14, 6.278], [1.423, 5.681, 8.282], [2.34, 0.419, 6.344], [10.207, 4.476, 11.582], [8.935, 7.883, 5.61], [7.305, 10.165, 7.196], [1.522, 9.361, 9.98], [9.54, 3.242, 12.399], [4.047, 4.688, 8.423], [1.264, 8.144, 6.109], [5.156, 1.198, 7.728], [0.493, 4.634, 6.008], [6.243, 7.854, 9.55], [6.267, 0.898, 11.527], [9.338, 1.71, 10.226], [9.471, 5.82, 7.756], [0.996, 1.225, 5.938], [10.416, 8.448, 5.205], [9.668, 5.874, 12.152], [2.024, 6.709, 5.862], [6.22, 2.295, 5.6], [6.49, 9.203, 6.147], [7.465, 2.416, 7.916], [5.609, 8.139, 7.003], [10.234, 7.101, 9.922], [2.268, 9.375, 5.822], [1.315, 2.555, 9.809], [5.518, 10.246, 5.413], [4.388, 5.455, 23.593], [0.107, 5.47, 19.889], [6.873, 10.704, 21.826], [8.348, 3.704, 23.213], [5.111, 7.25, 19.197], [5.451, 9.022, 20.007], [0.023, 8.916, 20.105], [1.623, 3.701, 21.827], [4.39, 8.953, 23.59], [6.87, 3.705, 21.83], [9.595, 3.713, 21.625], [4.391, 1.954, 23.59], [4.003, 8.588, 14.902], [5.758, 5.455, 22.12], [4.348, 10.706, 21.633], [9.823, 9.689, 14.794], [5.37, 3.515, 17.826], [1.623, 7.201, 21.829], [1.948, 1.949, 23.64], [9.643, 1.956, 23.579], [0.212, 2.812, 17.78], [0.509, 5.451, 22.112], [5.734, 2.123, 20.009], [7.202, 8.955, 23.641], [1.947, 5.449, 23.642], [8.45, 1.962, 19.398], [8.458, 7.946, 16.381], [0.472, 1.82, 19.978], [-0.04, 8.916, 16.635], [0.512, 8.95, 22.11], [4.344, 7.206, 21.635], [8.959, 10.403, 17.263], [0.279, 8.327, 12.09], [3.274, 1.932, 19.51], [4.75, 0.391, 19.415], [2.681, 4.737, 19.105], [3.302, 8.756, 16.74], [0.513, 1.95, 22.109], [7.203, 1.953, 23.64], [3.519, 5.566, 15.944], [7.274, 6.96, 18.609], [9.777, 3.523, 19.45], [1.553, 6.201, 18.5], [1.948, 8.952, 23.641], [3.374, 10.363, 18.022], [6.872, 7.204, 21.831], [1.625, 10.702, 21.824], [7.008, 2.487, 18.017], [10.312, 1.766, 14.993], [8.369, 4.341, 18.208], [9.641, 5.456, 23.586], [9.056, 7.537, 19.672], [9.643, 8.952, 23.581], [8.349, 7.202, 23.214], [4.343, 3.709, 21.635], [9.595, 7.205, 21.625], [7.201, 5.454, 23.643], [3.093, 3.7, 23.219], [8.349, 10.702, 23.211], [5.76, 1.953, 22.119], [9.598, 10.705, 21.625], [3.095, 10.7, 23.216], [8.117, 9.263, 19.295], [7.088, 9.24, 17.265], [10.177, 7.303, 18.08], [9.605, 10.663, 19.403], [3.095, 7.2, 23.219], [5.761, 8.954, 22.118], [1.851, 1.438, 18.205], [3.196, 7.448, 18.605], [5.415, 5.412, 19.986], [10.198, 3.562, 15.991], [4.911, 6.063, 13.511], [0.922, 0.278, 14.061], [4.322, 3.722, 19.514], [1.671, 9.824, 15.708], [1.729, 6.679, 13.996], [6.246, 0.558, 18.036], [1.809, 5.797, 15.486], [2.619, 2.21, 16.613], [6.261, 5.784, 16.124], [8.129, 2.463, 16.277], [2.693, 1.358, 13.778], [4.898, 3.537, 14.664], [8.169, 7.851, 11.451], [1.442, 4.072, 14.738], [9.105, 5.101, 15.546], [1.668, 7.458, 16.595], [4.947, 0.955, 12.477], [0.691, 10.271, 18.098], [0.93, 5.123, 16.893], [3.08, 2.912, 14.901], [5.053, 5.249, 15.065], [8.04, 6.018, 16.911], [8.56, 0.711, 15.39], [3.499, 7.407, 13.466]]}, "run_times": ["melt and quench of 2 cells with the learned potential PET-MAD, 64 runs (168 atoms): 3,478 to 8,667 s each on 4 vCPUs (AMD EPYC).", "r²SCAN relaxation, 128 runs (168 atoms): 98 to 833 s each on 16 vCPUs (AMD EPYC, Intel Xeon).", "HSE06 single point, 4 runs (168 atoms): 520 to 907 s each on 16 vCPUs (AMD EPYC, Intel Xeon)."]}